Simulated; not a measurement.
{"formula": "MgCdS2", "space_group": "P-4m2", "property": "lattice thermal conductivity", "of": {"temperature_K": 600}, "method": {"name": "the phonons' Boltzmann equation with three-phonon, four-phonon and isotope scattering, and wave-like tunnelling between branches, on forces from r²SCAN", "program": "The DFT code, phono3py 4.13 and FourPhonon 1.3, with our own scripts for the force constants", "known_error": "In our tests near 300 K, some in PBEsol, crystals that were too anharmonic for this method or had imaginary modes came out at 0.3 to 4 times the measured value."}, "notes": ["Mg and Cd are ordered here on sites with like surroundings, over which a real sample may mix them at random. The conductivity is the ordered model's. Scattering by disorder is left out, so the disordered alloy's may be several times lower, above all where it mixes unlike masses.", "An element's sites are numbered in the order in which the structure lists them.", "Wavevectors q are in the reciprocal axes of the conventional cell.", "The remaining notes are on the crystal's structure and ground state.", "The gap in r²SCAN is typically 20 to 30% too narrow, by our tests."], "caution": "Some of these results are doubtful; see the notes after them.", "structure": {"cell": {"a": 4.084, "c": 11.513}, "sites": [["Mg", "2g", 0, 0.5, 0.1194], ["Cd", "2g", 0, 0.5, 0.6309], ["S", "1a", 0, 0, 0], ["S", "1d", 0, 0, 0.5], ["S", "2f", 0.5, 0.5, 0.2376]], "relaxed_in": "r²SCAN", "starting_structure": "a calculated one from the Alexandria database"}, "values": {"conductivity_W_per_m_K": null}, "ground_state": {"method": "r²SCAN", "program": "dft", "energy_above_hull_meV_per_atom": 19, "magnetic_order": "none"}, "notes_on_the_results": {"notes": ["The conductivity isn't settled, since in displacements as large as thermal motion's at 600 K the cubic forces are 31.7% of the harmonic ones, and we trust force constants of the lattice at rest only up to 30%. Its phonons' widths are on average 2.7% of their frequencies. The fitted force constants give no imaginary phonon.", "The solution itself came to 3.92 W/(m K), as a mean over directions. That and the figures below may be far off, and count as no values. In our tests, crystals that were too anharmonic mostly came out at 0.4 to 0.9 times their measured conductivities, but CuI at 4 times. The force constants were fitted to the forces in 140 randomly displaced supercells, with Born charges found by perturbation theory with r²SCAN.", "By direction, the solution came to 4.53 W/(m K) in the plane of a and b, and 2.71 along c.", "The heat capacity is 1.68 MJ/(m³ K). In displacements as large as classical thermal motion's, the cubic forces are 32% of the harmonic ones. The strongest bonds set that figure, which says little of a loosely held atom. Over all the modes, most of which carry little heat, the phonons' widths are on average 2.7% of their frequencies, and would be 1.5% without four-phonon scattering. Four-phonon collisions make 26% of the scattering of those that carry the heat.", "Half of the heat is carried by phonons below 38 cm⁻¹, and nine tenths below 140, in a spectrum that reaches 404. Half is carried by free paths of over 48 nm, in modes that hold 0.84% of the heat capacity. Half is carried by phonons that are faster than 2.3 km/s, and half by those that live longer than 23 ps. These medians follow whichever modes still carry the heat, so more scattering can raise them.", "By frequency, in steps of 20 cm⁻¹ from zero, the shares of the heat are 17, 37, 14, 4, 6, 6, 6, 3, 1 and 1%, with 4% above 200. By branch, counted from the lowest at each wavevector, the first 6 carry 21, 26, 18, 3, 3 and 7%, and the other 18 together 22%.", "These are the 8 modes with the largest shares of the heat on this mesh of 1,445 wavevectors, each with its number of equivalent wavevectors, its frequency, speed and lifetime, and their joint share: branch 3 at q = (1/17, 0, 0), ×4, 24 cm⁻¹, 4.8 km/s, 97 ps, 5.8%; branch 2 at q = (1/17, 0, 0), ×4, 14 cm⁻¹, 3.0 km/s, 120 ps, 3.0%; branch 3 at q = (1/17, 0, 1/5), ×8, 38 cm⁻¹, 4.3 km/s, 26 ps, 2.7%; branch 2 at q = (1/17, 1/17, 0), ×4, 18 cm⁻¹, 2.5 km/s, 180 ps, 2.6%; branch 3 at q = (0, 0, 1/5), ×2, 26 cm⁻¹, 4.4 km/s, 78 ps, 2.6%; branch 2 at q = (1/17, 0, 1/5), ×8, 17 cm⁻¹, 2.3 km/s, 84 ps, 2.4%; branch 2 at q = (2/17, 1/17, 1/5), ×16, 30 cm⁻¹, 2.9 km/s, 35 ps, 2.2%; branch 1 at q = (1/17, 0, 1/5), ×8, 17 cm⁻¹, 2.5 km/s, 67 ps, 2.2%. The modes nearest Γ also stand for the longer waves that the mesh misses, so their shares, and those of the lowest frequencies, depend on the mesh. The four-phonon rates are sampled at random, so the lifetime and share of a mode that is scattered mostly that way can be far off.", "It would be 40% higher without four-phonon scattering, 1% higher with one isotope of each element, and 2% lower by relaxation times, which treat every collision as resisting the flow. Tunnelling between modes gives 4% of it, or 0.17 W/(m K), which is left out of the shares of the heat above. Our own correction for the longest sound waves, which phono3py's mesh samples poorly, gives 12% of the conductivity. In grains of 100 nm, whose walls scatter every phonon, it is 2.50 W/(m K), or 64% as much. That includes 0.17 W/(m K) of tunnelling, which was calculated again with the walls' scattering added to the modes' widths. Of the heat in those grains, tunnelling aside, half is carried below 58 cm⁻¹ and nine tenths below 166, and the lowest three branches carry 47%. With tunnelling, the conductivity within such a grain is 3.11 W/(m K) along a, 3.11 along b and 1.28 along c. Tunnelling isn't calculated again for the mean values without four-phonon scattering and with one isotope of each element, but is held at 0.17 W/(m K).", "By the fitted force constants, the lowest optical mode at Γ is 50 cm⁻¹, moving the atoms mostly perpendicular to c, with 85% of its kinetic energy on Cd and 14% on S; and the lowest mode of the waves that double the cell, at Z, is 33 cm⁻¹, moving the atoms mostly perpendicular to c, with 78% of its kinetic energy on Cd and 20% on S (10% on S3). Under 40 cm⁻¹ the fit can be off by tens of cm⁻¹, and can hide a weak instability. A mode can be low because its atoms are heavy, so these shares needn't show which atom is held most loosely.", "A separate calculation of its harmonic spectrum, by frozen waves, found no imaginary mode at its own wavevectors."]}, "run_times": {"this_property": ["Drawing of randomly displaced supercells: 1 s on 4 vCPUs (AMD EPYC).", "r²SCAN single point, 88 runs: from 6 s (32 atoms, 12 k-points) to 19 s (40 atoms, 18 k-points) on 16 vCPUs (AMD EPYC), summing to 16 min.", "r²SCAN single point, 56 runs: from 14 s (24 atoms, 12 k-points) to 24 s (32 atoms, 2×2×2 k-mesh) on 4 vCPUs (AMD EPYC), summing to 18 min.", "r²SCAN DFPT permittivity and Born charges with their ground state (8 atoms, 100 k-points, further k-points of its own for the field's response): 14 s on 16 vCPUs (AMD EPYC).", "phono3py and FourPhonon, phonon Boltzmann transport with three-phonon scattering and randomly sampled four-phonon processes, after a fit of force constants to given forces (8 atoms, 1,445 three-phonon q-points): 4.1 min on 16 vCPUs (AMD EPYC).", "Together these used 6.5 vCPU-hours."]}}